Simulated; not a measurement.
{"formula": "LaRhSi3", "space_group": "I4mm", "property": "surface energy and work function", "of": {"face": "(0 0 1)", "terminations": ["La, with Si at 0.87 Å beneath it as cut", "Rh, with 2 Si at 1.06 Å beneath it as cut"]}, "method": {"name": "r²SCAN on a slab", "program": "dft", "known_error": "In our r²SCAN tests, work functions were 0.2 eV too low on average and up to 0.7 (37 faces of 16 crystals), and five elements' mean surface energies within 21% of measurement; compounds' are untested."}, "notes": ["The surface stress is rough: in our test on one face of a metal, it went from 0.8 to 1.9 N/m with the mesh and the thickness.", "The cut breaks 21.9 La–Rh (3.38 Å), 21.9 La–Si (3.35 Å) and 5.5 Rh–Si (2.40 Å) bonds per nm², for the two new faces together.", "The slab's two sides differ, so its energy and stress are their means, and any pair of numbers is in the order of the terminations.", "The slab is bare and stoichiometric. A learned potential (PET-OMat) chose its cut and starting positions, from which r²SCAN relaxed it, with its middle held. A reconstruction may have been missed, and no other thickness was tried."], "values": {"mean_surface_energy_J_per_m2": 1.61, "work_function_eV": [2.48, 4.52], "mean_tensile_surface_stress_averaged_over_directions_N_per_m": 1.0, "outer_atoms_move_out_from_slab_middle_A": [{"La": -0.17}, {"Rh": -0.07}]}, "structure": {"cell": {"a": 4.272, "c": 9.866}, "sites": [["La", "2a", 0, 0, 0], ["Rh", "2a", 0, 0, 0.3456], ["Si", "2a", 0, 0, 0.5885], ["Si", "4b", 0, 0.5, 0.2383]], "relaxed_in": "r²SCAN", "starting_structure": "a calculated one from the Materials Project", "slab": {"atoms": 15, "thickness_A": 14.8, "surface_cell": {"a": 4.27, "b": 4.27, "gamma": 90.0}}}, "ground_state": {"method": "r²SCAN", "program": "dft", "energy_above_hull_meV_per_atom": 0, "magnetic_order": "none"}, "run_times": {"this_property": ["The learned potential PET-OMat, first guess at the structure, which DFT may not use (5 atoms): 8 s on 4 vCPUs (AMD EPYC).", "The learned potential PET-OMat, screening and relaxations of candidate slabs, 3 runs (at most 112 atoms): from 33 s (1 face) to 1.9 min (12 faces) on 16 vCPUs (AMD EPYC), summing to 3.0 min.", "r²SCAN relaxation in a fixed cell, 4 runs (cell with vacuum): from 15 s (15 atoms, 81 k-points, 5 steps) to 1.8 min (40 atoms, 35 k-points, 6 steps) on 16 vCPUs (AMD EPYC), summing to 3.7 min.", "r²SCAN single point, 5 runs: from 26 s (5 atoms, 2,418 k-points) to 1.7 min (40 atoms, 70 k-points, cell with vacuum) on 16 vCPUs (AMD EPYC), summing to 4.5 min.", "r²SCAN single point, 3 runs: from 25 s (15 atoms, 169 k-points, cell with vacuum) to 48 s (5 atoms, 2,873 k-points) on 4 vCPUs (AMD EPYC), summing to 1.9 min.", "Together these used 3.1 vCPU-hours.", "These runs were for 4 cuts of its faces together."]}}